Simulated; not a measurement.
{"film": "amorphous SiOCN with 11% H", "guest": "Be", "charge": "0", "method": "Plane-wave PAW DFT in our DFT code, at Γ, in fixed periodic cells with one added atom of the guest. Many starts were proposed by a learned potential, and r²SCAN found every structure here, with a cutoff of 330 eV, coarse grids and a held total spin. Energies are single points at those structures, with a free spin and the program's search for lower electronic states, in r²SCAN, r²SCAN+rVV10 and PBEsol at 570 eV, and in HSE06 and DD-PBE0 at 510 eV. (The cutoffs are smooth, and the program's warnings quote their upper ends, 10% higher.) Another method may prefer another site, spin or path than r²SCAN's. DD-PBE0 is PBE0 with 1/ε∞ of exact exchange, here 0.36. A full shell with a wide gap was tested for a magnetic state only in r²SCAN. There is no spin–orbit coupling, and no thermal or zero-point term. A cell's highest filled and lowest empty Kohn–Sham levels are given where they lie at the guest, shifted for its images, which can put them outside the gap.", "cells": "The film is modelled by 5 periodic cells, with no surface, which were chosen from 12 for a low energy and a wide gap. Each was built from chosen groups, with no dangling bond, by Wooten, Winer and Weaire's bond switching on our own rough springs, at a chosen 2.25 g/cm³, so its chemistry is assumed, and a deposited film has more defects. The learned potential PET-MAD-S 1.6 then relaxed each, with or without a brief anneal, and kept whichever of 40 or more local disturbances lowered it, and r²SCAN+rVV10 relaxed it to zero stress. This record uses 3 of them.", "check_against_measurements": "This film and charge haven't been checked. In the method's main check, which it missed, singly charged ions' barriers in SiO₂ and As₂Se₃ were about a quarter too low. Six looser comparisons were from 56% too low to 31% too high, and four disputed or doubtful measurements were missed by factors of 2 to 9.", "known_errors": "Cells' barriers scatter by a median 21% of their mean. A missed chain leaves a barrier too high, and a missed site too low. Searched twice as hard from another seed, 11 barriers under 2.8 eV moved by a mean of 7% (37% at worst). Higher ones are usually too high: 11 moved by a mean of 12% (39% at worst), mostly downwards. The RPA, at r²SCAN's structures, differed from 113 full shells' barriers by a mean of 4%, and VASP's r²SCAN from 14 barriers by 1%. In cells four times as large, 9 barriers at charge +1 moved by a mean of 1.4%, and 3 other saddles weren't found again. Real films have rarer and deeper traps, and other defects, than a few small cells do.", "film_alone": {"atoms_in_a_cell": {"Si": 40, "O": 40, "N": 18, "C": 10, "H": 14}, "density_g_per_cm3": 2.35, "r²SCAN_permittivity_at_Γ_as_a_median_of_three_cells": {"static": 4.79, "optical": 2.75}, "gap_at_Γ_eV": {"r²SCAN": 4.75, "r²SCAN+rVV10": 4.66, "PBEsol": 4.15, "HSE06": 5.63, "DD-PBE0": 7.36}}, "definitions": "A cell's barrier is the highest top on the lowest chain of hops found that takes the guest from its lowest site to a site at least 10 Å away, and counts from the lowest site. The search, in r²SCAN, pulled the guest from the low sites in many directions, ran elastic bands between some of them, converged the saddles that mattered, and relaxed to both sides of each. The other methods were run only at the first site and r²SCAN's one or two highest tops, so they can miss their own highest. It's that atom's own barrier, with no field and no other defect. The charge is the whole cell's, and the barrier has no correction for its images. The film's strain energy is that of its atoms as they stand, with the guest taken away, over the untouched film. Its lasting change compares the last site with the first, each emptied and relaxed. Two of the film's atoms count as bonded up to 0.33 Å over their covalent radii's sum, unless both are Si, Ge, B or P and they share two or more N, O or C neighbours. A bond is listed as broken or made only if their distance also changes by over 0.5 Å, and a metal's contacts with metals, Si or Ge aren't listed.", "this_charge's_mean_energy_over_the_stablest_at_mid-gap_eV": {"r²SCAN": 0.0, "HSE06": 0.0}, "mean_barrier_eV": {"r²SCAN": 2.97, "r²SCAN+rVV10": 2.95, "PBEsol": 2.74, "HSE06": 3.05, "DD-PBE0": 3.18}, "methods_spread_percent_of_r²SCAN's": 15, "methods_agree_on_the_cells'_order": true, "rates": {"about": "log₁₀ of the rate a second of such a move, from each method's mean barrier, with an assumed prefactor of 10¹³ a second, no field, and the film and the charge unchanged. An error of 0.2 eV is 1.5 powers of ten at 400 °C.", "100 °C": {"r²SCAN": -27.1, "r²SCAN+rVV10": -26.8, "PBEsol": -24.0, "HSE06": -28.2, "DD-PBE0": -29.9, "r²SCAN's_slowest_and_fastest_cells": [-43.5, -17.6]}, "400 °C": {"r²SCAN": -9.2, "r²SCAN+rVV10": -9.1, "PBEsol": -7.5, "HSE06": -9.8, "DD-PBE0": -10.8, "r²SCAN's_slowest_and_fastest_cells": [-18.3, -4.0]}}, "by_cell": {"cell 1": {"search": "12 paths that a learned potential proposed, 339 pulls (35 of them drawing together atoms of the film that had lost a bond) and 13 bands met 153 sites and 66 converged saddles, in 13,391 force calls, of which the last 3,931 gained little or nothing.", "barrier_eV": {"r²SCAN": 2.47, "r²SCAN+rVV10": 2.45, "PBEsol": 2.34, "HSE06": 2.47, "DD-PBE0": 2.51}, "r²SCAN": {"lowest_site": {"film's_bonds_changed": {"broken": {"N–H": 2}, "made": {"H–H": 1}}, "neighbours_Å": "O 1.63, N 1.64, N 1.65", "guest's_Bader_charge_e": 1.74, "cell's_moment_μB": 0, "film's_strain_energy_eV": 6.29, "atoms_within_3.6_Å_of_the_guest_xyz": "O -1.52 -0.17 -0.57; N 0.61 -0.11 1.52; N 0.94 1.18 -0.67; Si 1.56 1.24 0.97; Si -2.20 1.40 -0.60; H 0.88 -0.87 -2.48; N -1.80 2.00 0.94; Si 0.18 2.46 -1.48; Si -0.26 -0.48 2.95; O -1.37 1.97 -1.85; Si -2.47 -1.45 -1.02; O -1.49 -2.66 -0.56; H 0.53 -1.49 -2.68; H 1.88 -2.65 -0.01; O -1.88 -0.17 2.66; N 1.00 2.78 1.59; Si -0.60 3.28 1.15"}, "highest_top": {"distance_from_the_lowest_site_Å": 6.3, "film's_bonds_changed_since_then": {"broken": {"H–H": 1}, "made": {"N–H": 1}}, "neighbours_Å": "H 1.33, O 1.59, O 2.14", "guest's_Bader_charge_e": 1.73, "cell's_moment_μB": 0, "film's_strain_energy_eV": 6.63, "atoms_within_3.6_Å_of_the_guest_xyz": "H 0.29 -1.27 0.24; O -1.35 0.76 0.35; O 0.70 1.63 1.19; O -0.13 0.64 -2.15; Si -0.69 2.29 0.62; H -2.16 -1.54 -0.97; O 2.05 -1.03 -1.70; Si -2.92 0.14 0.51; N -0.12 2.99 -0.86; N -3.01 -1.15 -0.60; Si -0.52 2.26 -2.35; O 2.77 1.53 -1.10; Si 3.18 -0.06 -1.14; Si -0.51 -0.30 -3.49"}, "hops": [{"top_eV": 0.95, "neighbours_at_the_top_Å": "H 1.45, H 1.51, O 1.64, N 1.65", "next_site_eV": 0.2, "neighbours_there_Å": "H 1.35, N 1.63, O 1.70", "guest_moves_Å": 1.1, "film's_largest_move_Å": 4.1}, {"top_eV": 2.38, "neighbours_at_the_top_Å": "H 1.34, O 1.62, O 1.71", "next_site_eV": 1.99, "neighbours_there_Å": "H 1.34, O 1.67, N 1.82", "guest_moves_Å": 4.5, "film's_largest_move_Å": 6.1, "lesser_sites_passed": 2}, {"top_eV": 2.42, "top_is": "a site with next to no barrier beside it", "neighbours_at_the_top_Å": "H 1.33, O 1.67, O 1.72", "next_site_eV": 1.99, "neighbours_there_Å": "H 1.34, O 1.65, N 1.71", "guest_moves_Å": 2.5, "film's_largest_move_Å": 1.2, "lesser_sites_passed": 1}, {"top_eV": 2.42, "neighbours_at_the_top_Å": "H 1.33, N 1.69, O 2.08", "next_site_eV": 1.64, "neighbours_there_Å": "H 1.35, O 1.69, O 1.70, N 2.08", "guest_moves_Å": 2.2, "film's_largest_move_Å": 3.0}, {"top_eV": 2.47, "neighbours_at_the_top_Å": "H 1.33, O 1.59, O 2.14", "next_site_eV": 1.05, "neighbours_there_Å": "H 1.34, O 1.60, O 1.64", "guest_moves_Å": 3.3, "film's_largest_move_Å": 2.1}, {"top_eV": 2.0, "neighbours_at_the_top_Å": "H 1.32, O 1.52", "next_site_eV": 0.2, "neighbours_there_Å": "H 1.35, N 1.63, O 1.70", "guest_moves_Å": 3.5, "film's_largest_move_Å": 3.9}], "film's_bonds_changed_at_the_end": {"broken": {"H–H": 1}, "made": {"N–H": 1}}, "lasting_change_in_the_film_eV": -5.07}}, "cell 2": {"search": "164 pulls and 8 bands met 93 sites and 10 converged saddles, in 5,194 force calls, of which the last 3,664 gained little or nothing.", "barrier_eV": {"r²SCAN": 2.27, "r²SCAN+rVV10": 2.25, "PBEsol": 2.08, "HSE06": 2.31, "DD-PBE0": 2.43}, "r²SCAN": {"lowest_site": {"film's_bonds_changed": {"broken": {"N–H": 1}}, "neighbours_Å": "H 1.35, N 1.57, O 1.70", "guest's_Bader_charge_e": 1.71, "cell's_moment_μB": 0, "film's_strain_energy_eV": 5.39, "atoms_within_3.6_Å_of_the_guest_xyz": "H 1.24 -0.41 -0.31; N -1.33 -0.81 0.19; O -0.06 1.69 0.21; Si 0.96 2.18 -1.03; O 0.39 1.36 -2.28; Si -2.52 0.04 1.05; Si -1.13 -2.43 0.71; Si -1.25 2.58 1.03; O 0.37 -3.03 0.55; O 2.48 1.88 -0.69; N -2.74 1.75 0.80; O 1.15 -1.74 2.62; H 2.94 -1.63 -0.07; N -2.03 -0.08 2.71"}, "highest_top": {"distance_from_the_lowest_site_Å": 7.2, "film's_bonds_changed_since_then": "none", "neighbours_Å": "H 1.34, O 1.63, O 1.76, N 2.15", "guest's_Bader_charge_e": 1.73, "cell's_moment_μB": 0, "film's_strain_energy_eV": 6.92, "atoms_within_3.6_Å_of_the_guest_xyz": "H 0.36 -0.96 -0.87; O -0.70 1.28 -0.73; O 0.88 -0.21 1.51; N -1.68 -0.48 1.26; H -1.70 0.51 1.49; Si -0.33 -1.24 2.03; Si -1.01 1.02 -2.39; O -0.46 2.46 1.46; Si -0.90 2.81 -0.04; H -1.24 -1.43 -2.39; O -0.13 -2.70 1.43; Si 2.07 0.50 2.55; C -1.20 -0.65 -3.15; O 2.96 1.21 1.42; O 0.25 1.85 -2.97"}, "hops": [{"top_eV": 1.75, "neighbours_at_the_top_Å": "H 1.33, O 1.55, O 2.18", "next_site_eV": 1.28, "neighbours_there_Å": "H 1.33, O 1.60, O 1.62", "guest_moves_Å": 5.2, "film's_largest_move_Å": 5.6, "lesser_sites_passed": 4}, {"top_eV": 2.27, "neighbours_at_the_top_Å": "H 1.34, O 1.63, O 1.76, N 2.15", "next_site_eV": 1.5, "neighbours_there_Å": "H 1.33, N 1.64, O 1.64", "guest_moves_Å": 4.0, "film's_largest_move_Å": 4.7, "lesser_sites_passed": 1}, {"top_eV": 1.93, "neighbours_at_the_top_Å": "H 1.33, N 1.64, O 2.20, O 2.21", "next_site_eV": 1.42, "neighbours_there_Å": "H 1.33, O 1.61, N 1.74", "guest_moves_Å": 1.4, "film's_largest_move_Å": 0.5}], "film's_bonds_changed_at_the_end": "none", "lasting_change_in_the_film_eV": 1.48}}, "cell 3": {"search": "11 paths that a learned potential proposed, 760 pulls (172 of them drawing together atoms of the film that had lost a bond) and 19 bands met 300 sites and 77 converged saddles, in 30,693 force calls, of which the last 14,328 gained little or nothing.", "barrier_eV": {"r²SCAN": 4.18, "r²SCAN+rVV10": 4.14, "PBEsol": 3.82, "HSE06": 4.36, "DD-PBE0": 4.59}, "r²SCAN": {"lowest_site": {"film's_bonds_changed": {"broken": {"Si–O": 1, "Si–C": 1}, "made": {"Si–Si": 1}}, "neighbours_Å": "O 1.48, O 1.67, C 1.70", "guest's_Bader_charge_e": 1.73, "cell's_moment_μB": 0, "film's_strain_energy_eV": 5.7, "atoms_within_3.6_Å_of_the_guest_xyz": "O 0.67 0.29 1.29; O -1.34 0.96 -0.28; C 0.45 -1.25 -1.07; H 0.47 -2.16 -0.46; H -0.20 -1.46 -1.92; Si 0.10 1.34 2.33; Si -2.62 0.22 -1.06; Si 2.11 -1.05 -1.78; Si -1.90 2.05 1.05; O -3.08 -0.85 0.06; O 3.35 -1.03 -0.69"}, "highest_top": {"distance_from_the_lowest_site_Å": 4.4, "film's_bonds_changed_since_then": {"broken": {"Si–Si": 1, "C–H": 1}, "made": {"Si–O": 1, "Si–C": 1}}, "neighbours_Å": "H 1.46, H 1.46, O 1.67, N 1.72, N 1.75", "guest's_Bader_charge_e": 1.72, "cell's_moment_μB": 0, "film's_strain_energy_eV": 7.2, "atoms_within_3.6_Å_of_the_guest_xyz": "H 1.23 0.10 -0.77; H 1.31 -0.64 0.00; O -1.50 0.38 -0.62; N 0.62 -1.30 0.93; N -0.35 1.00 1.40; Si 0.01 -0.51 2.36; Si -1.92 1.36 0.75; Si 0.86 2.31 1.43; Si -2.42 -0.81 -1.36; O -2.35 -1.92 -0.18; O 2.27 1.44 1.47; H 1.39 1.86 -2.21; O 0.85 3.22 0.08; Si 0.89 -2.99 1.25; O -1.96 2.89 0.32; C -1.63 -1.50 2.74; O -1.81 -1.40 -2.75"}, "hops": [{"top_eV": 3.84, "top_is": "the highest point of a pull or a band, as no saddle converged", "neighbours_at_the_top_Å": "O 1.64, C 1.79", "next_site_eV": 0.23, "neighbours_there_Å": "O 1.68, C 1.71, Si 2.19", "guest_moves_Å": 0.3, "film's_largest_move_Å": 2.6, "lesser_sites_passed": 5}, {"top_eV": 3.75, "neighbours_at_the_top_Å": "H 1.34, O 1.53, N 1.78", "next_site_eV": 2.3, "neighbours_there_Å": "H 1.35, O 1.76, C 1.77", "guest_moves_Å": 2.4, "film's_largest_move_Å": 2.4, "lesser_sites_passed": 9}, {"top_eV": 4.18, "neighbours_at_the_top_Å": "H 1.46, H 1.46, O 1.67, N 1.72, N 1.75", "next_site_eV": 1.43, "neighbours_there_Å": "H 1.33, N 1.52", "guest_moves_Å": 2.6, "film's_largest_move_Å": 1.9, "lesser_sites_passed": 3}, {"top_eV": 4.05, "neighbours_at_the_top_Å": "H 1.49, H 1.53, C 1.71, O 1.74", "next_site_eV": 1.93, "neighbours_there_Å": "H 1.35, O 1.74, C 1.77", "guest_moves_Å": 4.1, "film's_largest_move_Å": 2.8, "lesser_sites_passed": 6}, {"top_eV": 3.62, "neighbours_at_the_top_Å": "H 1.34, O 1.69, N 1.77", "next_site_eV": 1.99, "neighbours_there_Å": "H 1.35, O 1.80, O 1.82, C 1.82", "guest_moves_Å": 3.4, "film's_largest_move_Å": 4.9, "lesser_sites_passed": 3}, {"top_eV": 3.6, "top_is": "the highest point of a pull or a band, as no saddle converged", "neighbours_at_the_top_Å": "H 1.35, O 1.61, O 1.84, O 1.94", "next_site_eV": 3.3, "neighbours_there_Å": "H 1.35, O 1.62, O 1.68", "guest_moves_Å": 2.6, "film's_largest_move_Å": 1.9, "lesser_sites_passed": 2}], "film's_bonds_changed_at_the_end": {"broken": {"Si–Si": 1, "C–H": 2}, "made": {"Si–O": 1, "Si–C": 1, "C–H": 1}}, "lasting_change_in_the_film_eV": 1.01}}}, "doubts": ["Some of these results are doubtful; see the notes after them."], "notes_on_the_results": {"doubts": ["In cell 2 the guest leaves the film damaged, so a lower way probably exists, which may be a collective one.", "At the highest top in cell 3, in PBEsol, an electron lies in the film, away from the guest.", "In cell 3 the guest leaves the film damaged, so a lower way probably exists, which may be a collective one.", "In the single step over the highest top in cell 3, one of the film's atoms moves 2.1 Å, and the guest only 0.2 Å. That may be what frees the guest, or a lower chain may avoid it."]}, "run_times": ["further relaxations at one charge, in r²SCAN at the searches' cutoff, in our DFT code, 3 runs (123 atoms): 71 to 81 s each on one H100.", "a stretch of the search for hops, in r²SCAN at the searches' cutoff, in our DFT code, 6 runs (123 atoms): 439 to 1,766 s each on one H100.", "searches for saddles and their ends with a learned potential, and not DFT, 4 runs (123 atoms): 523 to 656 s each on one shared H100.", "saddles from proposed paths, in r²SCAN at the searches' cutoff, in our DFT code, 2 runs (123 atoms): 229 to 232 s each on one H100.", "single points in r²SCAN, with the search for lower states, in our DFT code, 11 runs (122 to 123 atoms): 94 to 674 s each on 8 vCPUs (AMD EPYC 9755).", "single points in r²SCAN, then r²SCAN+rVV10, then PBEsol, with the search for lower states, in our DFT code, 8 runs (123 atoms): 96 to 168 s each on 8 vCPUs (AMD EPYC 9755).", "single points in HSE06, then DD-PBE0, with the search for lower states, in our DFT code, 8 runs (123 atoms): 15 to 26 s each on one H100.", "relaxations of the film with the guest taken out, in r²SCAN at the searches' cutoff, in our DFT code, 3 runs (122 atoms): 372 to 479 s each on 4 vCPUs (AMD EPYC 9755)."]}